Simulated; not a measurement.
{"formula": "Y5Si4", "space_group": "Pnma", "property": "a calculation that gave no result", "of": {"calculation": "small strains"}, "method": {"name": "small strains, for the crystal as relaxed in r²SCAN", "program": "The DFT code for the ground state"}, "caution": "The crystal's structure or ground state is in some doubt; see the notes after the results.", "structure": {"cell": {"a": 7.468, "b": 14.657, "c": 7.683}, "sites": [["Y", "4c", 0.1411, 0.25, 0.0099], ["Y", "8d", 0.0333, 0.598, 0.6835], ["Y", "8d", 0.1862, 0.622, 0.1788], ["Si", "4c", 0.0173, 0.25, 0.6012], ["Si", "4c", 0.2561, 0.25, 0.375], ["Si", "8d", 0.1406, 0.0416, 0.9743]], "relaxed_in": "r²SCAN", "starting_structure": "a calculated one from the Materials Project"}, "ground_state": {"method": "r²SCAN", "program": "dft", "energy_above_hull_meV_per_atom": 12, "magnetic_order": "ferromagnetic", "kind_of_order_is_decided_in_this_method": false}, "notes_on_the_results": {"notes": ["A strained cell's electrons did not reach self-consistency.", "The remaining notes are on the crystal's structure and ground state.", "The magnetic order is undecided, since the lowest states are too close to rank with confidence. DFT often gives a metal weak moments that the real one lacks, so this one's may not be real."]}, "run_times": {"this_calculation": ["r²SCAN relaxation in a fixed cell for the elastic constants, 3 runs (36 atoms, 224 k-points, spin-polarised): from 18 min (5 steps) to 60 min (6 steps) on 16 vCPUs, summing to 2.0 h.", "r²SCAN relaxation in a fixed cell for the elastic constants, with its SCF unconverged, 8 runs (36 atoms, 224 k-points, spin-polarised): 17 to 35 min each on 16 vCPUs (AMD EPYC), summing to 3.4 h.", "Together these used 86 vCPU-hours."]}}